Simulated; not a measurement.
{"material": "amorphous SmTaO₄ on 4H-SiC", "family": "amorphous insulators on GaN and silicon carbide", "design": {"channel": "4H-SiC", "host": "Ta", "guest": "Sm", "share": 0.5, "nitrogen": 0}, "what": "one cell of amorphous SmTaO₄", "formula": "Sm16Ta16O64", "method": "Quenched from the melt with the learned potential PET-MAD, which also gave the vibrations, and relaxed with its cell in r²SCAN (our DFT code). The gap with vibrations is from one snapshot, so its difference from the gap at rest is noisy. A gap is at Γ. It passes over one filled level for every 20 anions, and up to as many empty ones that are spread over fewer than ten atoms. The optical permittivity is from r²SCAN in VASP.", "check_against_measurements": {"summary": "Barriers for holes were compared with 18 photoemission values from three groups, mostly of simple oxides on GaN. A change of insulator within one group's values was 0.63 eV off, against 1.03 eV for predicting no change, but among the metal oxides alone it was hardly better than predicting no change. Barriers for electrons failed the same check (1.6 eV off, no better than no change), and oxynitrides, the interface's own dipole and the other properties are unchecked.", "properties": {"barrier for holes": {"bar": "missed, with an error in a change of 0.63 eV, where 0.5 was allowed and predicting no change gives 1.03", "least_change_taken_as_resolved": "0.65 eV"}}, "failed": {"barrier for electrons": "an error in a change of 1.63 eV, against a bar of 0.50 and 1.60 for predicting no change"}}, "known_limit": "Against 12 measured cases on GaN and SiC, ten of this method's conduction edges were within about 0.8 eV, as often high as low. MgO's was about 3 eV too low, and that of an oxide of Al and Ti 1.5 eV too high. So a change in the barrier for electrons between insulators was no better than predicting none. Where our DFT code holds a lanthanide's 4f shell in the core, it uses pslibrary's PAW files with an added f projector. That projector was set by agreement with VASP, so a repeat in VASP isn't wholly independent.", "caveats": ["The learned potential treated Sm as Y. DFT has Sm with its 4f shell in the core, so the edges leave out any 4f levels.", "By our own rule, a cell is partly crystallised if its cations' strongest Bragg peak is over half a perfect crystal's. Glassy ones have 0.15 to 0.4 of it, and some lie between.", "The hybrid's gaps of these glasses can miss those of real films by about 2 eV either way. Silica's is 9.9 eV against a measured 8.9 (Afanas'ev and Stesmans, 2000), and MgO's barriers on GaN are 2.3 eV for holes and 0.1 for electrons, against a measured 1.2 and 2.8 (Supardan and colleagues, 2019)."], "quench_ps": 13.8, "partly_crystallised": false, "density_g_cm3": 7.162, "optical_permittivity_zz": 3.826, "gap_ev": {"r2scan": 4.155, "hse06": 5.227, "dielectric_dependent_pbe0": 6.1, "dielectric_dependent_pbe0_with_vibrations": 5.973}, "cations": {"Sm": {"anions_around": 6.688, "median_bond_angstrom": 2.384}, "Ta": {"anions_around": 5.812, "median_bond_angstrom": 1.967}}, "largest_force_left_ev_angstrom": 0.042, "structure_from_learned_potential": {"lattice_angstrom": [[11.215, 0.0, 0.0], [0.0, 11.215, 0.0], [0.0, 0.0, 11.215]], "sites_fractional": [["O", 0.1248, 0.9699, 0.5517], ["Ta", 0.5223, 0.729, 0.0981], ["O", 0.5092, 0.6977, 0.7505], ["O", 0.0538, 0.3308, 0.3477], ["Ta", 0.7616, 0.9164, 0.0301], ["Ta", 0.3657, 0.0758, 0.3799], ["O", 0.4803, 0.4228, 0.7346], ["O", 0.195, 0.4006, 0.1304], ["O", 0.9214, 0.2489, 0.8266], ["O", 0.8287, 0.9192, 0.1851], ["Sm", 0.0851, 0.8941, 0.8752], ["O", 0.258, 0.5972, 0.8158], ["Ta", 0.0587, 0.4321, 0.2181], ["O", 0.4703, 0.8278, 0.222], ["Ta", 0.2055, 0.1045, 0.6064], ["Sm", 0.5, 0.819, 0.4384], ["Sm", 0.6855, 0.0501, 0.2685], ["O", 0.3327, 0.6457, 0.1364], ["Sm", 0.8766, 0.4772, 0.973], ["O", 0.5682, 0.2605, 0.5622], ["O", 0.973, 0.8645, 0.4077], ["Sm", 0.1647, 0.8072, 0.442], ["O", 0.2973, 0.0598, 0.2267], ["O", 0.8059, 0.0648, 0.9522], ["O", 0.7557, 0.9536, 0.4407], ["O", 0.2296, 0.1707, 0.4307], ["O", 0.7563, 0.5312, 0.1287], ["O", 0.3882, 0.3664, 0.4981], ["O", 0.5238, 0.5717, 0.9913], ["O", 0.2112, 0.9941, 0.9878], ["Sm", 0.2834, 0.8778, 0.1287], ["O", 0.1418, 0.7689, 0.0162], ["O", 0.3267, 0.9135, 0.4219], ["O", 0.3767, 0.6681, 0.407], ["O", 0.4081, 0.4196, 0.2788], ["O", 0.9269, 0.9626, 0.7712], ["O", 0.4578, 0.2086, 0.3073], ["O", 0.0167, 0.5756, 0.1235], ["Ta", 0.3172, 0.0951, 0.8955], ["Ta", 0.3354, 0.5677, 0.2864], ["Sm", 0.6367, 0.0758, 0.5717], ["Sm", 0.1902, 0.5841, 0.9991], ["O", 0.0568, 0.4809, 0.8878], ["O", 0.8393, 0.4449, 0.3396], ["O", 0.6807, 0.7625, 0.0713], ["Ta", 0.1294, 0.6003, 0.7157], ["O", 0.8601, 0.6751, 0.3074], ["Ta", 0.43, 0.2876, 0.6635], ["Ta", 0.8412, 0.1095, 0.7832], ["O", 0.7224, 0.2133, 0.1385], ["O", 0.5597, 0.8991, 0.6308], ["O", 0.1738, 0.079, 0.7733], ["O", 0.2405, 0.2419, 0.9409], ["O", 0.4437, 0.1873, 0.8011], ["O", 0.2573, 0.2823, 0.6695], ["Ta", 0.5174, 0.8542, 0.7914], ["Sm", 0.9843, 0.7701, 0.1636], ["O", 0.4242, 0.1019, 0.023], ["O", 0.4948, 0.3209, 0.0595], ["O", 0.0314, 0.7262, 0.7745], ["Sm", 0.6021, 0.542, 0.8137], ["O", 0.1508, 0.8097, 0.2506], ["O", 0.9086, 0.8321, 0.9748], ["O", 0.4468, 0.8089, 0.9723], ["O", 0.6751, 0.8706, 0.8595], ["O", 0.6635, 0.7186, 0.3878], ["Sm", 0.178, 0.3633, 0.4922], ["O", 0.618, 0.4901, 0.4371], ["O", 0.6864, 0.3934, 0.9493], ["O", 0.6836, 0.2266, 0.3829], ["O", 0.3802, 0.1035, 0.5751], ["O", 0.1772, 0.5306, 0.334], ["O", 0.3799, 0.9528, 0.8015], ["Ta", 0.5385, 0.3415, 0.4026], ["O", 0.672, 0.1253, 0.7763], ["Sm", 0.8385, 0.7691, 0.7774], ["O", 0.6261, 0.0043, 0.0862], ["Ta", 0.8201, 0.7955, 0.4326], ["O", 0.9322, 0.3471, 0.1363], ["O", 0.5554, 0.5907, 0.2133], ["O", 0.09, 0.449, 0.6498], ["O", 0.6398, 0.39, 0.2493], ["Ta", 0.7154, 0.5621, 0.3053], ["Sm", 0.9539, 0.0649, 0.4727], ["Ta", 0.8079, 0.2894, 0.2602], ["Sm", 0.3365, 0.246, 0.1399], ["O", 0.0656, 0.2001, 0.5843], ["Sm", 0.6095, 0.1712, 0.9696], ["O", 0.8276, 0.1109, 0.6093], ["O", 0.7891, 0.5931, 0.8385], ["O", 0.8807, 0.1487, 0.3128], ["O", 0.5347, 0.0123, 0.399], ["Sm", 0.1043, 0.3078, 0.8], ["O", 0.1792, 0.6698, 0.5772], ["Ta", 0.5986, 0.4494, 0.0859], ["O", 0.8284, 0.7404, 0.5846]]}, "structure_after_r2scan": {"lattice_angstrom": [[11.306, -0.093, 0.029], [-0.093, 11.458, 0.007], [0.029, 0.007, 11.32]], "sites_fractional": [["O", 0.1252, 0.9678, 0.5563], ["Ta", 0.5279, 0.7271, 0.1014], ["O", 0.5068, 0.7028, 0.7509], ["O", 0.055, 0.3325, 0.3429], ["Ta", 0.7635, 0.917, 0.0265], ["Ta", 0.3651, 0.0747, 0.3833], ["O", 0.4659, 0.4181, 0.7432], ["O", 0.19, 0.4003, 0.1243], ["O", 0.9193, 0.2451, 0.8249], ["O", 0.8263, 0.9205, 0.1809], ["Sm", 0.091, 0.8942, 0.8678], ["O", 0.2575, 0.6016, 0.8079], ["Ta", 0.0592, 0.434, 0.2156], ["O", 0.4834, 0.827, 0.2243], ["Ta", 0.2048, 0.1037, 0.6059], ["Sm", 0.504, 0.8199, 0.4444], ["Sm", 0.6826, 0.0503, 0.2644], ["O", 0.3396, 0.6481, 0.1405], ["Sm", 0.8758, 0.481, 0.973], ["O", 0.5689, 0.2687, 0.5667], ["O", 0.9723, 0.8658, 0.3945], ["Sm", 0.1635, 0.8019, 0.4447], ["O", 0.3008, 0.0575, 0.2309], ["O", 0.8108, 0.0618, 0.9488], ["O", 0.7509, 0.9462, 0.4372], ["O", 0.2264, 0.1651, 0.4313], ["O", 0.753, 0.5312, 0.1318], ["O", 0.3904, 0.3655, 0.503], ["O", 0.5231, 0.5717, 0.9965], ["O", 0.2133, 0.997, 0.9892], ["Sm", 0.2929, 0.8788, 0.1284], ["O", 0.1453, 0.77, 0.0146], ["O", 0.3268, 0.9145, 0.4245], ["O", 0.372, 0.6702, 0.4089], ["O", 0.4048, 0.4227, 0.2866], ["O", 0.9291, 0.9652, 0.767], ["O", 0.4533, 0.2116, 0.3161], ["O", 0.0176, 0.5742, 0.1213], ["Ta", 0.3197, 0.0957, 0.8971], ["Ta", 0.3382, 0.5703, 0.2882], ["Sm", 0.6346, 0.0818, 0.5728], ["Sm", 0.1981, 0.587, 0.9976], ["O", 0.0589, 0.4855, 0.8813], ["O", 0.8342, 0.4454, 0.3397], ["O", 0.6839, 0.7628, 0.0693], ["Ta", 0.1243, 0.5937, 0.7174], ["O", 0.858, 0.6737, 0.3045], ["Ta", 0.4279, 0.2865, 0.664], ["Ta", 0.8431, 0.1069, 0.7814], ["O", 0.7199, 0.2173, 0.1394], ["O", 0.5587, 0.9027, 0.6377], ["O", 0.1822, 0.0768, 0.7727], ["O", 0.2442, 0.2378, 0.9422], ["O", 0.4448, 0.1835, 0.7981], ["O", 0.2571, 0.2762, 0.6679], ["Ta", 0.5173, 0.8553, 0.7962], ["Sm", 0.9857, 0.7712, 0.1622], ["O", 0.4245, 0.1036, 0.0247], ["O", 0.4919, 0.3246, 0.0642], ["O", 0.0313, 0.7213, 0.7719], ["Sm", 0.5952, 0.5432, 0.8125], ["O", 0.1571, 0.8047, 0.2502], ["O", 0.9087, 0.8352, 0.97], ["O", 0.453, 0.8036, 0.9761], ["O", 0.6741, 0.8721, 0.8608], ["O", 0.6656, 0.7129, 0.3892], ["Sm", 0.1798, 0.3649, 0.4917], ["O", 0.6162, 0.4892, 0.4373], ["O", 0.6822, 0.3963, 0.9529], ["O", 0.6794, 0.2323, 0.3847], ["O", 0.379, 0.1057, 0.5731], ["O", 0.1778, 0.5332, 0.325], ["O", 0.3826, 0.9507, 0.8117], ["Ta", 0.5374, 0.3426, 0.4049], ["O", 0.6759, 0.1247, 0.7761], ["Sm", 0.8369, 0.77, 0.7723], ["O", 0.6284, 0.0033, 0.0785], ["Ta", 0.8204, 0.7952, 0.4254], ["O", 0.929, 0.3507, 0.1402], ["O", 0.5559, 0.5902, 0.216], ["O", 0.0905, 0.4422, 0.6525], ["O", 0.6359, 0.3907, 0.2502], ["Ta", 0.714, 0.5609, 0.3068], ["Sm", 0.9562, 0.0649, 0.4676], ["Ta", 0.8031, 0.293, 0.2612], ["Sm", 0.3303, 0.2457, 0.144], ["O", 0.0667, 0.1959, 0.5862], ["Sm", 0.6108, 0.1751, 0.9674], ["O", 0.8294, 0.1079, 0.6082], ["O", 0.7867, 0.5938, 0.8364], ["O", 0.8729, 0.1545, 0.3114], ["O", 0.5313, 0.0152, 0.4003], ["Sm", 0.1057, 0.3051, 0.8032], ["O", 0.1703, 0.6547, 0.5741], ["Ta", 0.5962, 0.451, 0.0885], ["O", 0.8374, 0.7424, 0.575]]}, "run_times": ["r²SCAN and HSE06 on the channel's crystal in our DFT code (8 atoms): 8 s on 16 vCPUs (Intel Xeon).", "melt, quench and vibrations of the glass with PET-MAD, 6 runs (96 atoms): 1,898 to 2,671 s each on 4 vCPUs (AMD EPYC, Intel Xeon).", "r²SCAN relaxation of the glass in our DFT code, 6 runs (96 atoms): 141 to 667 s each on 16 vCPUs (AMD EPYC, Intel Xeon).", "levels of the glass in our DFT code, once with HSE06 and twice with dielectric-dependent PBE0, 6 runs (96 atoms): 195 to 432 s each on 16 vCPUs (AMD EPYC, Intel Xeon).", "melt and quench of the insulator on the channel with PET-MAD, 10 runs (270 atoms): 697 to 2,764 s each on 16 vCPUs (AMD EPYC, Intel Xeon).", "r²SCAN relaxation of the stack in our DFT code, 10 runs (366 atoms): 215 to 384 s each on 16 vCPUs (AMD EPYC, Intel Xeon)."]}